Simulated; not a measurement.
{"formula": "Rb2PbHgF6", "space_group": "Fm-3m", "property": "spin–orbit splittings at the band edges", "method": {"name": "r²SCAN with spin–orbit coupling", "program": "dft", "known_error": "In our tests on 11 semiconductors with no atom heavier than tellurium, r²SCAN's split-off energies were typically 5% under the measured ones (in Carrier and Wei, arXiv:cond-mat/0403409), while its gaps are usually too narrow, and its spin splittings have had only one test against measurement (Sakano et al., arXiv:1205.3005)."}, "notes": ["The bands, and so the gap, were made self-consistent with spin–orbit coupling, with no atom moved.", "The crystal has an inversion, which with time reversal keeps every level twofold, so no band's spins are split.", "The remaining notes are on the crystal's structure and ground state.", "Without spin–orbit coupling, the gap in r²SCAN of a halide of Tl or Pb is typically about 10% too narrow.", "With spin–orbit coupling a gap in r²SCAN is usually too narrow, so it needn't be nearer the real one than the gap without."], "structure": {"cell": {"a": 9.326}, "sites": [["Rb", "8c", 0.25, 0.25, 0.25], ["Pb", "4a", 0, 0, 0], ["Hg", "4b", 0.5, 0.5, 0.5], ["F", "24e", 0.2552, 0, 0]], "relaxed_in": "r²SCAN", "starting_structure": "a calculated one from the Alexandria database"}, "values": {"r²SCAN_gap_without_the_coupling_eV": 2.41, "r²SCAN_gap_with_the_coupling_eV": 2.29, "valence_top_at": "X", "conduction_bottom_at": "L", "valence_spin_splitting_meV": 0, "valence_spin_splitting_coefficient_α_eV_Å": 0, "conduction_spin_splitting_meV": 0, "conduction_spin_splitting_coefficient_α_eV_Å": 0}, "ground_state": {"method": "r²SCAN", "program": "dft", "energy_above_hull_meV_per_atom": 35, "magnetic_order": "none"}, "notes_on_the_results": {"notes": ["Without the coupling, neither edge is a threefold level that lies clear of the other bands, so no split-off energy is given."]}, "run_times": {"this_property": ["r²SCAN+SOC single point with band energies (10 atoms, 4×4×4 k-mesh, with a search for the band edges over many further k-points): 5 s on 16 vCPUs (AMD EPYC)."]}}